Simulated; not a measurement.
{"formula": "Li4AgCu3F12", "space_group": "Im-3", "property": "Bader charges", "method": {"name": "r²SCAN+U (U = 3 eV on Cu), with Bader's analysis of the density", "program": "our DFT code", "known_error": "In our tests on over 100 crystals, our DFT code's and VASP's mean charges of an element differed by 0.01 e in the median, and by about 0.3 e at most, in perchlorates, where our DFT code's match a calculation with all the electrons."}, "notes": ["A Bader charge is not an oxidation state: in a salt it's usually smaller, and in an alloy it also counts how the atoms share the space.", "Our own script averages the atoms' charges, and gives any maximum of the density on a bond between two like atoms of a non-metal or metalloid to those atoms.", "Electrons between the atoms, as in an electride, count as an atom's unless the density has a maximum there.", "The remaining notes are on the crystal's structure and ground state.", "r²SCAN+U can choose the wrong magnetic order, or give one to a crystal that really has none."], "caution": "The crystal's structure or ground state is in some doubt; see the notes after the results.", "structure": {"cell": {"a": 7.357}, "sites": [["Li", "8c", 0.25, 0.25, 0.25], ["Ag", "2a", 0, 0, 0], ["Cu", "6b", 0, 0.5, 0.5], ["F", "24g", 0, 0.1735, 0.3142]], "relaxed_in": "r²SCAN+U (U = 3 eV on Cu)", "starting_structure": "a calculated one from the Alexandria database"}, "values": {"mean_charges_e": {"Li": 0.92, "Ag": 1.04, "Cu": 1.43, "F": -0.75}, "mean_basin_volumes_Å3": {"Li": 2.7, "Ag": 15.8, "Cu": 9.5, "F": 12.0}}, "ground_state": {"method": "r²SCAN+U", "program": "our DFT code", "energy_above_hull_meV_per_atom": 43, "magnetic_order": "ferrimagnetic", "kind_of_order_is_decided_in_this_method": false}, "notes_on_the_results": {"notes": ["The remaining notes are on the crystal's structure and ground state.", "The magnetic order is undecided, since the lowest states are too close to rank with confidence.", "The ground state's Fermi level lies less than 0.1 eV below a gap of about 2.9 eV, with 1 hole between them for every 20 atoms. A functional without exact exchange, or a high symmetry, can spread out a carrier that the real crystal traps.", "The crystal comes out as a metal with its U, which suits insulators: a U favours moments, and an order of charges or orbitals that would open a gap can be missed."]}, "run_times": {"this_property": ["Our DFT code, r²SCAN+U single point with Bader charges (20 atoms, 8×8×8 k-mesh, spin-polarised): 38 s on 16 vCPUs (Intel Xeon)."]}}